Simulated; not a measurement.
{"formula": "CaMg2TcN4", "space_group": "Pmn2_1", "property": "relaxed structure and formation energy", "method": {"name": "r²SCAN", "program": "dft", "known_error": "On compounds other than oxides and halides in our tests, it missed measured formation enthalpies by 0.06 eV per atom and volumes by 1.6% on average. Its competing phases and elements may have used any of our builds. Put on one zero, their energies agreed within 0.13 meV per atom in nine of ten, but about one magnetic run in fifty ended in another state."}, "notes": ["A learned potential took the relaxation's first steps, and DFT finished it. No distortion of lower symmetry was looked for, except any that an order of spins or orbitals brings, so the crystal may be unstable against one.", "The hull is built from a list of measured and predicted phases of these elements, in the same method. Most of those were relaxed by a learned potential and then loosely by DFT, which in a few left the potential's cell as it was.", "In our tests the cohesive energies of 22 transition metals missed by 0.4 eV per atom on average, and a compound carries its elements' errors in proportion.", "The density takes Tc's mass number as 98.", "A label such as N1 counts that element's sites, in the structure's order.", "The formation energy is relative to fcc Ca, hcp Mg, hcp Tc and N₂ molecules.", "Our list of phases has no other structure of this formula, so none was compared.", "Technetium has no stable isotope, so this crystal is radioactive.", "Its gap is called direct or indirect in the zone of the magnetic cell, which is twice as large as the crystal's primitive cell and folds its bands.", "r²SCAN can choose the wrong magnetic order, or give one to a crystal that really has none."], "caution": "Some of these results are doubtful; see the notes after them.", "values": {"formation_energy_eV_per_atom": -0.804, "energy_above_hull_meV_per_atom": 0, "cohesive_energy_eV_per_atom": 4.67, "band_gap_eV": 0.25, "gap_is_direct": true, "least_direct_gap_eV": 0.25, "density_g_per_cm3": 3.62, "volume_Å3_per_atom": 13.9, "magnetic_order": "antiferromagnetic", "kind_of_order_is_decided_in_this_method": true, "net_moment_μB_per_formula_unit": 0.0, "dimensions_of_bonding": 3, "is_polar": true, "nearest_neighbours_Å": {"Tc–N": 1.84, "Mg–N": 2.08, "Ca–N": 2.33}, "neighbours": {"Ca": "5 N (4 at 2.33 to 2.48 and 1 at 2.87 Å) [distorted CaN₅ trigonal bipyramid]", "Mg": "4 N (2 at 2.08, 1 at 2.09 and 1 at 2.13 Å) [MgN₄ tetrahedron, angles 104 to 120°]", "Tc": "4 N (1 at 1.84, 2 at 1.85 and 1 at 1.88 Å) [TcN₄ tetrahedron, angles 105 to 113°]", "N1": "1 Tc at 1.88 Å, 2 Mg at 2.13 Å and 2 Ca at 2.48 and 2.87 Å", "N2": "1 Tc at 1.84 Å, 2 Mg at 2.08 Å and 1 Ca at 2.33 Å", "N3": "1 Tc at 1.85 Å, 2 Mg at 2.08 and 2.09 Å and 1 Ca at 2.34 Å"}, "shortest_distances_of_other_pairs_Å": {"Ca–Mg": 3.26, "Ca–Tc": 3.26, "Mg–Tc": 3.28, "Mg–Mg": 3.33}, "lowest_mixture_of_other_formulas": [{"formula": "Mg2TcN3", "space_group": "P-1", "share_of_atoms": 0.5, "formation_energy_eV_per_atom": -0.711, "structure_is_by_analogy": true}, {"formula": "Ca3TcN4", "space_group": "Pmn2_1", "share_of_atoms": 0.333, "formation_energy_eV_per_atom": -0.94, "structure_is_from": "OQMD"}, {"formula": "Mg3N2", "space_group": "Ia-3", "share_of_atoms": 0.139, "formation_energy_eV_per_atom": -0.922, "structure_is_from": "the Materials Project"}, {"formula": "N2", "space_group": "Pa-3", "share_of_atoms": 0.028, "formation_energy_eV_per_atom": -0.016, "structure_is_from": "the Materials Project"}], "energy_above_that_mixture_meV_per_atom": -7}, "structure": {"cell": {"a": 7.171, "b": 5.821, "c": 5.328}, "sites": [["Ca", "2a", 0, 0.1689, 0], ["Mg", "4b", 0.247, 0.3278, 0.4827], ["Tc", "2a", 0, 0.814, 0.4727], ["N", "2a", 0, 0.1311, 0.5362], ["N", "2a", 0, 0.7861, 0.128], ["N", "4b", 0.2096, 0.6674, 0.5943]], "relaxed_in": "r²SCAN", "before_relaxation": {"source": "a calculated one from the Alexandria database", "space_group": "Pmn2_1", "cell": {"a": 7.189, "b": 5.881, "c": 5.404}, "sites": [["Ca", "2a", 0, 0.1647, 0], ["Mg", "4b", 0.2467, 0.3302, 0.4844], ["Tc", "2a", 0, 0.8148, 0.4749], ["N", "2a", 0, 0.1315, 0.5407], ["N", "2a", 0, 0.7842, 0.1319], ["N", "4b", 0.211, 0.669, 0.598]]}}, "notes_on_the_results": {"notes": ["Through its 5 N, Ca shares edges with 2 Mg and 1 Tc, and corners with 2 Ca (Ca–N–Ca 171°), 6 Mg and 3 Tc. Through its 4 N, Mg shares an edge with 1 Ca, and corners with 3 Ca, 4 Mg (Mg–N–Mg 106 to 121°) and 4 Tc. Through its 4 N, Tc shares an edge with 1 Ca, and corners with 3 Ca and 8 Mg.", "The relaxed crystal is itself among the listed phases, one from Alexandria.", "Calculated moments can open a gap as narrow as this crystal's in one that is really a metal, as r²SCAN's do in TaSe₂, though a real gap may also be wider."]}, "run_times": {"relaxation_and_ground_state": ["The learned potential PET-MAD, first guess at the structure, which DFT may not use (16 atoms): 17 s on 4 vCPUs (AMD EPYC).", "r²SCAN single point, 2 runs (16 atoms): 31 s (200 k-points, light settings) and 32 s (48 k-points, spin-polarised) on 4 vCPUs (Intel Xeon).", "r²SCAN single point, 17 runs (spin-polarised): from 9 s (16 atoms, 240 k-points, light settings) to 70 s (32 atoms, 200 k-points) on 16 vCPUs, summing to 11 min.", "r²SCAN relaxation (16 atoms, 180 k-points, spin-polarised, 5 steps): 39 s on 16 vCPUs (Intel Xeon).", "r²SCAN single point with band energies, 3 runs (32 atoms, 200 k-points, spin-polarised): from 2.3 min (bands at 55 k-points) to 3.4 min (bands at 36 k-points) on 16 vCPUs (Intel Xeon), summing to 8.2 min.", "Together these used 5.5 vCPU-hours."]}}